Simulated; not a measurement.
{"material": "Ca(001) on HfO₂(001) (baddeleyite structure)", "family": "metal films on ceramics with which they would react", "design": {"metal": "Ca(001)", "substrate": "HfO2(001)"}, "interface": "Ca(001) on HfO₂(001) (baddeleyite structure)", "metal_structure": "fcc", "model": "A clean film on a clean face, at 0 K. It is strained to a common cell with at least six of its atoms to a layer, and never to a smaller one or a multiple of that, even where the two lattices match, so it usually meets the face at many different sites. The work of adhesion is the work to part them, or twice the metal's surface energy if that is less. The contact angle follows from it by the Young–Dupré equation.", "method": "r²SCAN+rVV10 with PAW at 450 eV, in the DFT code. The learned potential PET-MAD searched for the face's reconstruction and the film's placing, and DFT relaxed the lowest that it found, with the ceramic's lower half held and the film's outer layers rigid. There is no dipole correction. Each material's crystal and surface energy, and an insulator's band edges, were calculated once beforehand, and aren't among this design's timed runs.", "check_against_measurements": {"summary": "This method failed its check. On 45 pairs that would react, changes in the work of adhesion were 1.3 J/m² from those of liquid drops, mostly read at second hand, where 0.45 was allowed and predicting none gives 0.94. Under half of the large changes had the right sign. The drops' works were divided by 0.78, for temperature. A real drop lies on the products of its reaction, while this film lies on the unreacted crystal. The angle was not scored, and the height and any barrier are unchecked.", "properties": {}}, "known_limit": "The work to part is the strained film's, while the metal's surface energy is the unstrained one. The contact angle, the cap on the work of adhesion and any interface energy therefore mix the two, and may be biased where the strain changes the film's area by over 5%, as it does in this cell. The size of that bias wasn't calculated.", "warnings": ["A barrier below about 1 eV may be no barrier at all, since r²SCAN's Fermi level stops near its own conduction edge, which lies up to 0.8 eV below HSE06's."], "caution": "Some of these results are doubtful; see the notes after them.", "work_of_adhesion_J_per_m2": 1.1, "work_to_part_J_per_m2": 1.47, "work_to_part_before_sides_relax_J_per_m2": 2.16, "work_to_part_by_PET_MAD_J_per_m2": 1.4, "given_back_as_sides_relax_J_per_m2": {"film": 0.29, "ceramic": 0.4}, "contact_angle_degrees": 0, "metal_surface_energy_J_per_m2": 0.55, "ceramic_surface_energy_mean_of_both_faces_J_per_m2": 2.01, "first_layer_above_highest_ceramic_atom_angstrom": 1.34, "first_layer_to_nearest_ceramic_atom": {"Ca–O": {"least_angstrom": 2.2, "mean_angstrom": 2.26, "film_atoms": 8, "film_atoms_near_the_least": 8, "near_means_within_angstrom": 0.35}, "Ca–Hf": {"least_angstrom": 3.31, "mean_angstrom": 3.38, "film_atoms": 8, "film_atoms_near_the_least": 8, "near_means_within_angstrom": 0.35}}, "in_the_top_angstrom_of_a_cell_of_the_bare_face": "2 O and 1 Hf", "area_angstrom2": 132.0, "film_principal_strains": [0.0446, 0.0262], "angle_as_laid_between_film_shortest_in_plane_bond_and_face_shortest_repeat_degrees": 18.7, "k_mesh": [2, 2, 1], "electron_barrier_with_HSE06_edges_eV": 0.96, "ceramic_HSE06_gap_on_its_mesh_eV": 5.71, "barrier_range_over_the_middle_atoms_eV": 0.57, "barrier_definition": "The bulk's HSE06 conduction edge, lined up on the electrostatic potential at the slab's middle atoms, less the slab's r²SCAN+rVV10 Fermi level. The range is the span of those atoms' line-ups. That span is between single sites of a thin, relaxed slab, and isn't the mean's error. In 173 test designs the innermost atoms alone moved the mean by at most about 0.25 eV.", "bulk_HSE06_and_r2SCAN_edges_seconds_on_16_CPUs": 60, "crystals": ["HfO₂ is indexed in P21/c, with a = 5.092 Å, b = 5.184 Å, c = 5.259 Å, β = 99.3°, as DFT relaxed it."], "structure_relaxed_by_PET_MAD": {"cell_angstrom": [[-10.185, 5.184, 0.0], [-5.092, -10.368, 0.0], [0.0, 0.0, 31.042]], "elements": ["O", "O", "O", "O", "O", "O", "O", "O", "O", "O", "Hf", "Hf", "Hf", "Hf", "Hf", "Hf", "Hf", "Hf", "Hf", "Hf", "O", "O", "O", "O", "O", "O", "O", "O", "O", "O", "O", "O", "O", "O", "O", "O", "O", "O", "O", "O", "Hf", "Hf", "Hf", "Hf", "Hf", "Hf", "Hf", "Hf", "Hf", "Hf", "O", "O", "O", "O", "O", "O", "O", "O", "O", "O", "O", "O", "O", "O", "O", "O", "O", "O", "O", "O", "Hf", "Hf", "Hf", "Hf", "Hf", "Hf", "Hf", "Hf", "Hf", "Hf", "O", "O", "O", "O", "O", "O", "O", "O", "O", "O", "O", "O", "O", "O", "O", "O", "O", "O", "O", "O", "Hf", "Hf", "Hf", "Hf", "Hf", "Hf", "Hf", "Hf", "Hf", "Hf", "O", "O", "O", "O", "O", "O", "O", "O", "O", "O", "Ca", "Ca", "Ca", "Ca", "Ca", "Ca", "Ca", "Ca", "Ca", "Ca", "Ca", "Ca", "Ca", "Ca", "Ca", "Ca", "Ca", "Ca", "Ca", "Ca", "Ca", "Ca", "Ca", "Ca", "Ca", "Ca", "Ca", "Ca", "Ca", "Ca", "Ca", "Ca"], "positions_angstrom": [[-8.697, -3.67, 5.5], [-8.697, 1.514, 5.5], [-3.605, -3.67, 5.5], [-3.605, 1.514, 5.5], [-13.789, -3.67, 5.5], [-6.39, -1.018, 5.854], [-11.482, -6.201, 5.854], [-1.298, -1.018, 5.854], [-6.39, -6.201, 5.854], [-11.482, -1.018, 5.854], [-9.917, -4.945, 6.414], [-9.917, 0.239, 6.414], [-4.824, -4.945, 6.414], [-4.824, 0.239, 6.414], [-15.009, -4.945, 6.414], [-7.562, -2.421, 6.657], [-7.562, 2.762, 6.657], [-2.47, -2.421, 6.657], [-7.562, -7.605, 6.657], [-12.654, -2.421, 6.657], [-6.056, -3.638, 7.155], [-6.056, 1.546, 7.155], [-11.149, 1.546, 7.155], [-6.056, -8.822, 7.155], [-11.149, -3.638, 7.155], [-9.146, -1.313, 7.583], [-9.146, 3.871, 7.583], [-4.054, -1.313, 7.583], [-9.146, -6.497, 7.583], [-4.054, -6.497, 7.583], [-8.776, -3.982, 8.057], [-8.776, 1.202, 8.057], [-3.684, -3.982, 8.057], [-3.684, 1.202, 8.057], [-13.869, -3.982, 8.057], [-6.828, -1.676, 8.587], [-11.92, -6.86, 8.587], [-1.736, -1.676, 8.587], [-6.828, -6.86, 8.587], [-11.92, -1.676, 8.587], [-5.155, -2.812, 8.974], [-5.155, 2.372, 8.974], [-10.248, 2.372, 8.974], [-5.155, -7.996, 8.974], [-10.248, -2.812, 8.974], [-8.012, -0.236, 9.362], [-13.104, -5.42, 9.362], [-2.92, -0.236, 9.362], [-8.012, -5.42, 9.362], [-2.92, -5.42, 9.362], [-6.357, -4.257, 9.732], [-6.357, 0.927, 9.732], [-11.449, 0.927, 9.732], [-6.357, -9.44, 9.732], [-11.449, -4.257, 9.732], [-9.597, -1.34, 10.377], [-9.597, 3.844, 10.377], [-4.505, -1.34, 10.377], [-9.597, -6.524, 10.377], [-4.505, -6.524, 10.377], [-9.119, -3.859, 10.699], [-9.119, 1.321, 10.672], [-4.022, -3.861, 10.696], [-4.023, 1.328, 10.682], [-14.208, -3.866, 10.665], [-7.263, -0.916, 11.284], [-12.349, -6.136, 11.322], [-2.141, -0.949, 11.258], [-7.24, -6.143, 11.253], [-12.333, -0.95, 11.239], [-5.601, -4.97, 11.59], [-5.596, 0.24, 11.599], [-10.703, 0.213, 11.584], [-0.494, 0.218, 11.59], [-10.677, -4.985, 11.597], [-8.474, -2.366, 12.004], [-8.471, 2.756, 11.972], [-3.363, -2.368, 11.996], [-8.451, -7.569, 12.012], [-13.566, -2.377, 11.974], [-6.82, -3.547, 12.416], [-6.804, 1.679, 12.5], [-11.885, 1.649, 12.427], [-6.818, -8.771, 12.493], [-11.902, -3.572, 12.43], [-9.995, -1.249, 12.969], [-9.87, 3.943, 12.967], [-4.884, -1.25, 12.937], [-9.968, -6.442, 12.979], [-4.878, -6.431, 12.952], [-9.534, -3.883, 13.377], [-9.51, 1.295, 13.318], [-4.444, -3.858, 13.352], [-4.431, 1.275, 13.299], [-14.628, -3.853, 13.278], [-7.641, -1.618, 13.955], [-7.575, 3.521, 14.483], [-2.46, -1.545, 13.956], [-7.547, -6.758, 13.924], [-12.665, -1.559, 13.836], [-6.04, -2.775, 14.23], [-5.944, 2.374, 14.335], [-11.066, 2.408, 14.255], [-5.99, -7.99, 14.297], [-11.132, -2.787, 14.231], [-8.888, -0.187, 14.593], [-13.907, -5.274, 14.558], [-3.785, -0.194, 14.558], [-8.761, -5.363, 14.586], [-3.66, -5.348, 14.504], [-7.076, -4.236, 15.219], [-7.268, 0.916, 15.298], [-2.097, -4.181, 15.124], [-2.284, 1.088, 15.327], [-12.46, -3.974, 15.218], [-5.049, -1.511, 15.496], [-9.89, -6.745, 15.525], [-10.099, 3.735, 15.562], [-4.9, -6.638, 15.558], [-10.163, -1.497, 15.609], [-16.144, 0.026, 17.015], [-11.365, 0.325, 17.044], [-16.392, -5.302, 16.913], [-13.676, -2.892, 16.897], [-9.446, -2.738, 17.345], [-16.359, 4.842, 16.992], [-13.484, -7.844, 16.636], [-18.906, -2.754, 16.965], [-17.61, 1.177, 20.222], [-13.776, 2.476, 19.824], [-20.139, -4.042, 20.2], [-16.317, -2.73, 20.002], [-12.479, -1.439, 20.169], [-8.685, -0.08, 20.02], [-15.035, -6.641, 20.143], [-11.258, -5.379, 19.829], [-15.05, -0.133, 22.768], [-11.231, 1.163, 22.768], [-17.597, -5.316, 22.768], [-13.777, -4.021, 22.768], [-9.958, -2.725, 22.768], [-16.324, 3.755, 22.768], [-12.504, -7.908, 22.768], [-18.87, -1.429, 22.768], [-17.597, 1.163, 25.542], [-13.777, 2.459, 25.542], [-20.143, -4.02, 25.542], [-16.324, -2.725, 25.542], [-12.504, -1.429, 25.542], [-8.685, -0.133, 25.542], [-15.05, -6.612, 25.542], [-11.231, -5.316, 25.542]]}, "structure_relaxed_by_DFT": {"cell_angstrom": [[-10.185, 5.184, 0.0], [-5.092, -10.368, 0.0], [0.0, 0.0, 31.042]], "elements": ["O", "O", "O", "O", "O", "O", "O", "O", "O", "O", "Hf", "Hf", "Hf", "Hf", "Hf", "Hf", "Hf", "Hf", "Hf", "Hf", "O", "O", "O", "O", "O", "O", "O", "O", "O", "O", "O", "O", "O", "O", "O", "O", "O", "O", "O", "O", "Hf", "Hf", "Hf", "Hf", "Hf", "Hf", "Hf", "Hf", "Hf", "Hf", "O", "O", "O", "O", "O", "O", "O", "O", "O", "O", "O", "O", "O", "O", "O", "O", "O", "O", "O", "O", "Hf", "Hf", "Hf", "Hf", "Hf", "Hf", "Hf", "Hf", "Hf", "Hf", "O", "O", "O", "O", "O", "O", "O", "O", "O", "O", "O", "O", "O", "O", "O", "O", "O", "O", "O", "O", "Hf", "Hf", "Hf", "Hf", "Hf", "Hf", "Hf", "Hf", "Hf", "Hf", "O", "O", "O", "O", "O", "O", "O", "O", "O", "O", "Ca", "Ca", "Ca", "Ca", "Ca", "Ca", "Ca", "Ca", "Ca", "Ca", "Ca", "Ca", "Ca", "Ca", "Ca", "Ca", "Ca", "Ca", "Ca", "Ca", "Ca", "Ca", "Ca", "Ca", "Ca", "Ca", "Ca", "Ca", "Ca", "Ca", "Ca", "Ca"], "positions_angstrom": [[-8.697, -3.67, 5.5], [-8.697, 1.514, 5.5], [-3.605, -3.67, 5.5], [-3.605, 1.514, 5.5], [-13.789, -3.67, 5.5], [-6.39, -1.018, 5.854], [-11.482, -6.201, 5.854], [-1.298, -1.018, 5.854], [-6.39, -6.201, 5.854], [-11.482, -1.018, 5.854], [-9.917, -4.945, 6.414], [-9.917, 0.239, 6.414], [-4.824, -4.945, 6.414], [-4.824, 0.239, 6.414], [-15.009, -4.945, 6.414], [-7.562, -2.421, 6.657], [-7.562, 2.762, 6.657], [-2.47, -2.421, 6.657], [-7.562, -7.605, 6.657], [-12.654, -2.421, 6.657], [-6.056, -3.638, 7.155], [-6.056, 1.546, 7.155], [-11.149, 1.546, 7.155], [-6.056, -8.822, 7.155], [-11.149, -3.638, 7.155], [-9.146, -1.313, 7.583], [-9.146, 3.871, 7.583], [-4.054, -1.313, 7.583], [-9.146, -6.497, 7.583], [-4.054, -6.497, 7.583], [-8.776, -3.982, 8.057], [-8.776, 1.202, 8.057], [-3.684, -3.982, 8.057], [-3.684, 1.202, 8.057], [-13.869, -3.982, 8.057], [-6.828, -1.676, 8.587], [-11.92, -6.86, 8.587], [-1.736, -1.676, 8.587], [-6.828, -6.86, 8.587], [-11.92, -1.676, 8.587], [-5.155, -2.812, 8.974], [-5.155, 2.372, 8.974], [-10.248, 2.372, 8.974], [-5.155, -7.996, 8.974], [-10.248, -2.812, 8.974], [-8.012, -0.236, 9.362], [-13.104, -5.42, 9.362], [-2.92, -0.236, 9.362], [-8.012, -5.42, 9.362], [-2.92, -5.42, 9.362], [-6.357, -4.257, 9.732], [-6.357, 0.927, 9.732], [-11.449, 0.927, 9.732], [-6.357, -9.44, 9.732], [-11.449, -4.257, 9.732], [-9.597, -1.34, 10.377], [-9.597, 3.844, 10.377], [-4.505, -1.34, 10.377], [-9.597, -6.524, 10.377], [-4.505, -6.524, 10.377], [-9.123, -3.849, 10.653], [-9.115, 1.336, 10.652], [-4.028, -3.852, 10.669], [-4.024, 1.338, 10.649], [-14.214, -3.855, 10.63], [-7.263, -0.93, 11.247], [-12.346, -6.133, 11.258], [-2.161, -0.941, 11.236], [-7.248, -6.132, 11.241], [-12.337, -0.942, 11.223], [-5.593, -4.964, 11.611], [-5.586, 0.226, 11.594], [-10.679, 0.218, 11.602], [-0.497, 0.216, 11.593], [-10.67, -4.981, 11.603], [-8.475, -2.361, 12.025], [-8.44, 2.791, 12.044], [-3.35, -2.371, 12.039], [-8.442, -7.562, 12.05], [-13.556, -2.371, 12.0], [-6.821, -3.536, 12.373], [-6.804, 1.627, 12.423], [-11.884, 1.651, 12.375], [-6.832, -8.784, 12.455], [-11.915, -3.588, 12.399], [-10.021, -1.261, 12.953], [-9.966, 3.946, 12.934], [-4.91, -1.249, 12.922], [-9.983, -6.437, 12.943], [-4.896, -6.429, 12.925], [-9.544, -3.915, 13.295], [-9.538, 1.264, 13.269], [-4.466, -3.881, 13.32], [-4.455, 1.267, 13.265], [-14.651, -3.871, 13.224], [-7.674, -1.636, 13.938], [-7.648, 3.496, 14.069], [-2.514, -1.602, 13.95], [-7.614, -6.817, 13.945], [-12.71, -1.616, 13.852], [-6.072, -2.806, 14.242], [-5.988, 2.326, 14.307], [-11.071, 2.353, 14.26], [-6.022, -8.06, 14.324], [-11.131, -2.857, 14.259], [-8.942, -0.187, 14.624], [-13.961, -5.291, 14.507], [-3.846, -0.21, 14.556], [-8.849, -5.365, 14.598], [-3.707, -5.38, 14.516], [-7.075, -4.294, 15.168], [-7.335, 1.004, 15.238], [-2.126, -4.223, 15.048], [-2.344, 1.042, 15.284], [-12.509, -4.042, 15.184], [-5.089, -1.557, 15.489], [-10.019, -6.772, 15.492], [-10.073, 3.676, 15.549], [-4.963, -6.717, 15.517], [-10.276, -1.498, 15.573], [-16.176, -0.071, 16.959], [-11.388, 0.214, 16.946], [-16.441, -5.353, 16.834], [-13.742, -2.952, 16.836], [-9.416, -2.795, 17.214], [-16.41, 4.838, 16.928], [-13.619, -7.952, 16.691], [-18.956, -2.763, 16.882], [-17.665, 1.102, 20.178], [-13.837, 2.392, 19.651], [-20.172, -4.114, 20.15], [-16.384, -2.776, 19.993], [-12.557, -1.49, 20.083], [-8.731, -0.148, 19.943], [-15.098, -6.691, 20.114], [-11.311, -5.446, 19.694], [-15.103, -0.197, 22.654], [-11.284, 1.099, 22.654], [-17.65, -5.381, 22.654], [-13.83, -4.085, 22.654], [-10.011, -2.789, 22.654], [-16.376, 3.691, 22.654], [-12.557, -7.973, 22.654], [-18.923, -1.493, 22.654], [-17.65, 1.099, 25.428], [-13.83, 2.395, 25.428], [-20.196, -4.085, 25.428], [-16.376, -2.789, 25.428], [-12.557, -1.493, 25.428], [-8.738, -0.197, 25.428], [-15.103, -6.677, 25.428], [-11.284, -5.381, 25.428]]}, "work_of_adhesion_is_capped": "The calculated work to part is larger than the metal's own work of cohesion, so the work of adhesion is the latter. The work to part is the interface's, and a margin of under about 0.1 J/m² doesn't settle which would break first.", "notes_on_the_results": {"warnings": ["The first layer's atoms have moved sideways against one another by 1.1 Å in rms, so that layer has turned or rearranged under the rest of the film, and the results are for that structure. In PET-MAD this placing takes 1.40 J/m² to part, against a median of 1.35 for all 16.", "By PET-MAD's energies of known phases, these two would react, by 0.29 eV an atom. This is their contact before any new phase has grown."]}, "run_times": ["search of a film's placings with PET-MAD (152 atoms): 183 s on 16 vCPUs (AMD EPYC).", "r²SCAN+rVV10 relaxation of a slab, 5 runs (32 to 152 atoms): 15 to 1,448 s each on 16 vCPUs (AMD EPYC, Intel Xeon).", "r²SCAN+rVV10 levels of a slab (152 atoms): 154 s on 16 vCPUs (AMD EPYC)."]}